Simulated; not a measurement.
{"series": "O K edges: added H atoms in amorphous In–Ga–Zn oxide (In:Ga:Zn = 1:3:2)", "what_changes": "the site", "about": "These values are gathered from the members' own records, and the series may have further members that aren't given here. A pair of members is compared in the methods that have both. The methods disagree on it if two put it in opposite orders, each by more than any stated margin, and it's otherwise too close to tell if one is within that margin. Signs are counted likewise. A percentage is null where the mean size is within the margin. Agreement between methods doesn't show that they're right.", "quantities": [{"quantity": "the edge of a hydroxyl's O at charge +1, in eV", "methods_and_checks": ["Plane-wave PAW DFT in VASP 6.6.1, with the potentials In_d, Ga_d_GW, Zn, O and H, at 450 eV, in a periodic amorphous cell of about 72 metal atoms, made self-consistent at the one k-point (¼, ¼, ¼). Each run begins with a rough one in PBEsol, which in a charged cell gives a BRMIX warning, as it starts from neutral atoms. Every run is a single point at a structure that r²SCAN relaxed in our DFT code, in a cell that a learned potential had quenched. A defect's structure is a minimum from a search about one site. It needn't be the lowest there, nor its charge the stable one. The cell has one defect for about 100 O, and a uniform background cancels any charge. Its O are matched to the perfect film's by the least movement, which also names any vacant site, and a distance from the defect is from the nearest of that site and its H. The O K edge is the absorption of X-rays by one O's 1s electron, in the dipole approximation, as the mean of three polarisations. The cell is made self-consistent, without spin, with a whole 1s electron or half of one taken from that O and from the cell, in the meta-GGA r²SCAN or LAK. With that density held, the empty levels are found at four special k-points. A line's energy is its level, plus the cost in total energy of the whole hole in the same functional, plus one constant for each method, which puts crystalline ZnO's highest peak at 537.6 eV, the median of seven published spectra, which span 1.1 eV. Lines are Gaussians, 1 eV wide at half height, and there are no vibrations or excitations of a second electron. Everything is for 528 to 548 eV. The edge is where the cross-section first reaches 0.25 Mb, the mean energy is weighted by it, and a peak is a maximum that stands out by 3% of the highest. An initial-state shift is the depth of r²SCAN's 1s level with no hole, less the mean in the perfect cell. For that, the levels of the half of the atoms that lie furthest from the defect are aligned with the perfect cell's. The O is the hydroxyl's, or at a vacancy the one within 4 Å whose level the vacancy changes most, up or down. It's compared with the O at the same site of the perfect film. A film's spectrum would be the mean over all its O. The initial-state shifts aren't corrected for the charged defect's periodic images or background. In, Ga and Zn count as bonded to O within 2.65, 2.35 and 2.5 Å, and to H within 2.45, 2.2 and 2.25, and H to O within 1.3. At three sites in r²SCAN with a whole hole, a 3×3×3 mesh in place of the four k-points changed the cross-section by 1% on average, and moved the edge and peaks by at most 0.1 eV, though a faint peak can come or go. No larger cell was tried, and no second code has repeated a spectrum. Six measured peaks of crystalline β-Ga₂O₃, In₂O₃ and Mg(OH)₂ were compared with our nearest ones. On the scale that we had fixed beforehand, from the highest peaks of ZnO and MgO, r²SCAN's with a whole hole were 1.0 eV off on average, or 30% of the peaks' spacing, which misses our bar of 15%. That matched different peaks of MgO, so after seeing the spectra we set the scale here on ZnO alone. On it the miss is 0.5 eV (15%) with a whole hole in either functional, which is no fresh test. Half a hole does as well on the oxides, but gives no separate first peak in the hydroxide. The heights weren't checked, and we found no measured spectrum of a film like these or of a defect."], "members": [{"member": "cell 1, site 112, O 74 (GaZn)", "r²SCAN, whole hole": 533.36, "r²SCAN, half a hole": 533.58, "LAK, whole hole": 533.38}, {"member": "cell 1, site 116, O 137 (InGa)", "r²SCAN, whole hole": 533.09, "r²SCAN, half a hole": 533.09, "LAK, whole hole": 533.1}, {"member": "cell 1, site 145, O 150 (InZn)", "r²SCAN, whole hole": 533.56, "r²SCAN, half a hole": 533.61, "LAK, whole hole": 533.63}, {"member": "cell 1, site 87, O 135 (InGaZn)", "note": "Its form lies over another that a wider search found at its site.", "r²SCAN, whole hole": 533.21, "r²SCAN, half a hole": 533.62, "LAK, whole hole": 533.12}, {"member": "cell 1, site 87, from a later search, O 97 (InZn)", "note": "Its form leaves a lasting rearrangement of the film.", "r²SCAN, whole hole": 533.46, "r²SCAN, half a hole": 533.68, "LAK, whole hole": 533.54}, {"member": "cell 2, site 112, O 105 (InGa)", "note": "Its form lies over another that a wider search found at its site.", "r²SCAN, whole hole": 534.23, "r²SCAN, half a hole": 534.44, "LAK, whole hole": 534.29}, {"member": "cell 2, site 142, O 89 (InZn2)", "r²SCAN, whole hole": 533.15, "r²SCAN, half a hole": 533.06, "LAK, whole hole": 533.17}, {"member": "cell 2, site 167, O 96 (GaZn2)", "r²SCAN, whole hole": 533.97, "r²SCAN, half a hole": 534.13, "LAK, whole hole": 533.98}, {"member": "cell 2, site 85, O 78 (InZn2)", "r²SCAN, whole hole": 533.34, "r²SCAN, half a hole": 533.81, "LAK, whole hole": 533.28}, {"member": "cell 3, site 119, O 113 (In2Ga)", "r²SCAN, whole hole": 533.39, "r²SCAN, half a hole": 533.31, "LAK, whole hole": 533.49}, {"member": "cell 3, site 142, O 125 (InGa2)", "r²SCAN, whole hole": 533.82, "r²SCAN, half a hole": 534.23, "LAK, whole hole": 533.44}, {"member": "cell 3, site 156, O 120 (GaZn2)", "r²SCAN, whole hole": 534.36, "r²SCAN, half a hole": 534.55, "LAK, whole hole": 534.34}, {"member": "cell 3, site 72, O 144 (In2Zn)", "r²SCAN, whole hole": 533.38, "r²SCAN, half a hole": 533.52, "LAK, whole hole": 533.35}, {"member": "cell 4, site 126, O 76 (Zn3)", "note": "Its form lies over another that a wider search found at its site.", "r²SCAN, whole hole": 533.88, "r²SCAN, half a hole": 534.09, "LAK, whole hole": 533.91}, {"member": "cell 4, site 126, from a later search, O 76 (Zn3)", "r²SCAN, whole hole": 533.95, "r²SCAN, half a hole": 534.02, "LAK, whole hole": 533.99}, {"member": "cell 4, site 130, O 100 (InZn2)", "r²SCAN, whole hole": 533.27, "r²SCAN, half a hole": 533.23, "LAK, whole hole": 533.3}, {"member": "cell 4, site 145, O 113 (Ga2)", "r²SCAN, whole hole": 534.13, "r²SCAN, half a hole": 534.4, "LAK, whole hole": 534.19}, {"member": "cell 4, site 157, O 99 (GaZn)", "r²SCAN, whole hole": 533.68, "r²SCAN, half a hole": 534.23, "LAK, whole hole": 533.42}, {"member": "cell 5, site 123, O 145 (InGaZn)", "r²SCAN, whole hole": 533.8, "r²SCAN, half a hole": 533.68, "LAK, whole hole": 533.83}, {"member": "cell 5, site 165, O 114 (InGa)", "note": "Its form lies over another that a wider search found at its site.", "r²SCAN, whole hole": 533.63, "r²SCAN, half a hole": 533.63, "LAK, whole hole": 533.66}, {"member": "cell 5, site 165, from a later search, O 140 (InGa)", "r²SCAN, whole hole": 533.02, "r²SCAN, half a hole": 533.41, "LAK, whole hole": 532.87}, {"member": "cell 5, site 78, O 136 (Ga2)", "r²SCAN, whole hole": 533.9, "r²SCAN, half a hole": 534.15, "LAK, whole hole": 533.85}, {"member": "cell 5, site 98, O 90 (InZn)", "r²SCAN, whole hole": 533.4, "r²SCAN, half a hole": 533.27, "LAK, whole hole": 533.5}, {"member": "cell 6, site 100, O 100 (InZn2)", "r²SCAN, whole hole": 533.82, "r²SCAN, half a hole": 533.92, "LAK, whole hole": 533.87}, {"member": "cell 6, site 122, O 112 (GaZn2)", "note": "Its form leaves a lasting rearrangement of the film.", "r²SCAN, whole hole": 534.04, "r²SCAN, half a hole": 534.23, "LAK, whole hole": 534.05}, {"member": "cell 6, site 134, O 99 (InGa)", "r²SCAN, whole hole": 533.82, "r²SCAN, half a hole": 533.92, "LAK, whole hole": 533.83}, {"member": "cell 6, site 142, O 87 (GaZn)", "note": "Its form leaves a lasting rearrangement of the film.", "r²SCAN, whole hole": 534.03, "r²SCAN, half a hole": 534.33, "LAK, whole hole": 534.07}, {"member": "cell 7, site 104, O 109 (InGaZn)", "r²SCAN, whole hole": 534.19, "r²SCAN, half a hole": 534.34, "LAK, whole hole": 534.2}, {"member": "cell 7, site 116, O 135 (In2)", "r²SCAN, whole hole": 532.75, "r²SCAN, half a hole": 532.66, "LAK, whole hole": 532.84}, {"member": "cell 7, site 155, O 94 (InGaZn)", "r²SCAN, whole hole": 533.37, "r²SCAN, half a hole": 533.47, "LAK, whole hole": 533.33}, {"member": "cell 7, site 80, O 86 (InGa)", "r²SCAN, whole hole": 533.45, "r²SCAN, half a hole": 533.36, "LAK, whole hole": 533.48}, {"member": "cell 8, site 108, O 104 (GaZn)", "note": "Its form leaves a lasting rearrangement of the film.", "r²SCAN, whole hole": 533.72, "r²SCAN, half a hole": 534.39, "LAK, whole hole": 533.69}, {"member": "cell 8, site 142, O 144 (GaZn)", "r²SCAN, whole hole": 534.44, "r²SCAN, half a hole": 534.72, "LAK, whole hole": 534.48}, {"member": "cell 8, site 146, O 130 (InZn2)", "r²SCAN, whole hole": 533.45, "r²SCAN, half a hole": 533.4, "LAK, whole hole": 533.38}, {"member": "cell 8, site 94, O 94 (Ga2)", "r²SCAN, whole hole": 534.27, "r²SCAN, half a hole": 534.3, "LAK, whole hole": 534.32}], "agreement": {"margin": 0.1, "all methods": {"on_each_member's_sign": {"agree": 35, "disagree": 0}, "on_each_pair's_order": {"agree": 421, "disagree": 51, "too_close_to_tell": 123}}, "r²SCAN, half a hole against r²SCAN, whole hole": {"on_each_member's_sign": {"agree": 35, "disagree": 0}, "on_each_pair's_order": {"agree": 445, "disagree": 25, "too_close_to_tell": 125}, "mean_difference": 0.156, "mean_absolute_difference_as_percent_of_the_mean_size": 0.0, "mean_absolute_difference_in_changes_between_members_as_percent_of_their_mean_size": 47.4}, "LAK, whole hole against r²SCAN, whole hole": {"on_each_member's_sign": {"agree": 35, "disagree": 0}, "on_each_pair's_order": {"agree": 486, "disagree": 4, "too_close_to_tell": 105}, "mean_difference": -0.00457, "mean_absolute_difference_as_percent_of_the_mean_size": 0.0, "mean_absolute_difference_in_changes_between_members_as_percent_of_their_mean_size": 19.3}}}, {"quantity": "the mean energy of a hydroxyl's O at charge +1, in eV", "methods_and_checks": ["Plane-wave PAW DFT in VASP 6.6.1, with the potentials In_d, Ga_d_GW, Zn, O and H, at 450 eV, in a periodic amorphous cell of about 72 metal atoms, made self-consistent at the one k-point (¼, ¼, ¼). Each run begins with a rough one in PBEsol, which in a charged cell gives a BRMIX warning, as it starts from neutral atoms. Every run is a single point at a structure that r²SCAN relaxed in our DFT code, in a cell that a learned potential had quenched. A defect's structure is a minimum from a search about one site. It needn't be the lowest there, nor its charge the stable one. The cell has one defect for about 100 O, and a uniform background cancels any charge. Its O are matched to the perfect film's by the least movement, which also names any vacant site, and a distance from the defect is from the nearest of that site and its H. The O K edge is the absorption of X-rays by one O's 1s electron, in the dipole approximation, as the mean of three polarisations. The cell is made self-consistent, without spin, with a whole 1s electron or half of one taken from that O and from the cell, in the meta-GGA r²SCAN or LAK. With that density held, the empty levels are found at four special k-points. A line's energy is its level, plus the cost in total energy of the whole hole in the same functional, plus one constant for each method, which puts crystalline ZnO's highest peak at 537.6 eV, the median of seven published spectra, which span 1.1 eV. Lines are Gaussians, 1 eV wide at half height, and there are no vibrations or excitations of a second electron. Everything is for 528 to 548 eV. The edge is where the cross-section first reaches 0.25 Mb, the mean energy is weighted by it, and a peak is a maximum that stands out by 3% of the highest. An initial-state shift is the depth of r²SCAN's 1s level with no hole, less the mean in the perfect cell. For that, the levels of the half of the atoms that lie furthest from the defect are aligned with the perfect cell's. The O is the hydroxyl's, or at a vacancy the one within 4 Å whose level the vacancy changes most, up or down. It's compared with the O at the same site of the perfect film. A film's spectrum would be the mean over all its O. The initial-state shifts aren't corrected for the charged defect's periodic images or background. In, Ga and Zn count as bonded to O within 2.65, 2.35 and 2.5 Å, and to H within 2.45, 2.2 and 2.25, and H to O within 1.3. At three sites in r²SCAN with a whole hole, a 3×3×3 mesh in place of the four k-points changed the cross-section by 1% on average, and moved the edge and peaks by at most 0.1 eV, though a faint peak can come or go. No larger cell was tried, and no second code has repeated a spectrum. Six measured peaks of crystalline β-Ga₂O₃, In₂O₃ and Mg(OH)₂ were compared with our nearest ones. On the scale that we had fixed beforehand, from the highest peaks of ZnO and MgO, r²SCAN's with a whole hole were 1.0 eV off on average, or 30% of the peaks' spacing, which misses our bar of 15%. That matched different peaks of MgO, so after seeing the spectra we set the scale here on ZnO alone. On it the miss is 0.5 eV (15%) with a whole hole in either functional, which is no fresh test. Half a hole does as well on the oxides, but gives no separate first peak in the hydroxide. The heights weren't checked, and we found no measured spectrum of a film like these or of a defect."], "members": [{"member": "cell 1, site 112, O 74 (GaZn)", "r²SCAN, whole hole": 539.37, "r²SCAN, half a hole": 540.09, "LAK, whole hole": 539.32}, {"member": "cell 1, site 116, O 137 (InGa)", "r²SCAN, whole hole": 539.83, "r²SCAN, half a hole": 540.53, "LAK, whole hole": 539.82}, {"member": "cell 1, site 145, O 150 (InZn)", "r²SCAN, whole hole": 539.16, "r²SCAN, half a hole": 539.94, "LAK, whole hole": 539.15}, {"member": "cell 1, site 87, O 135 (InGaZn)", "note": "Its form lies over another that a wider search found at its site.", "r²SCAN, whole hole": 539.35, "r²SCAN, half a hole": 540.09, "LAK, whole hole": 539.34}, {"member": "cell 1, site 87, from a later search, O 97 (InZn)", "note": "Its form leaves a lasting rearrangement of the film.", "r²SCAN, whole hole": 539.39, "r²SCAN, half a hole": 540.18, "LAK, whole hole": 539.4}, {"member": "cell 2, site 112, O 105 (InGa)", "note": "Its form lies over another that a wider search found at its site.", "r²SCAN, whole hole": 539.37, "r²SCAN, half a hole": 540.15, "LAK, whole hole": 539.36}, {"member": "cell 2, site 142, O 89 (InZn2)", "r²SCAN, whole hole": 539.79, "r²SCAN, half a hole": 540.44, "LAK, whole hole": 539.8}, {"member": "cell 2, site 167, O 96 (GaZn2)", "r²SCAN, whole hole": 539.78, "r²SCAN, half a hole": 540.46, "LAK, whole hole": 539.77}, {"member": "cell 2, site 85, O 78 (InZn2)", "r²SCAN, whole hole": 539.29, "r²SCAN, half a hole": 540.08, "LAK, whole hole": 539.23}, {"member": "cell 3, site 119, O 113 (In2Ga)", "r²SCAN, whole hole": 539.36, "r²SCAN, half a hole": 540.02, "LAK, whole hole": 539.4}, {"member": "cell 3, site 142, O 125 (InGa2)", "r²SCAN, whole hole": 539.38, "r²SCAN, half a hole": 540.12, "LAK, whole hole": 539.3}, {"member": "cell 3, site 156, O 120 (GaZn2)", "r²SCAN, whole hole": 539.5, "r²SCAN, half a hole": 540.36, "LAK, whole hole": 539.45}, {"member": "cell 3, site 72, O 144 (In2Zn)", "r²SCAN, whole hole": 539.06, "r²SCAN, half a hole": 539.73, "LAK, whole hole": 539.04}, {"member": "cell 4, site 126, O 76 (Zn3)", "note": "Its form lies over another that a wider search found at its site.", "r²SCAN, whole hole": 539.9, "r²SCAN, half a hole": 540.62, "LAK, whole hole": 539.91}, {"member": "cell 4, site 126, from a later search, O 76 (Zn3)", "r²SCAN, whole hole": 540.04, "r²SCAN, half a hole": 540.84, "LAK, whole hole": 540.06}, {"member": "cell 4, site 130, O 100 (InZn2)", "r²SCAN, whole hole": 539.12, "r²SCAN, half a hole": 539.77, "LAK, whole hole": 539.06}, {"member": "cell 4, site 145, O 113 (Ga2)", "r²SCAN, whole hole": 539.59, "r²SCAN, half a hole": 540.4, "LAK, whole hole": 539.6}, {"member": "cell 4, site 157, O 99 (GaZn)", "r²SCAN, whole hole": 539.19, "r²SCAN, half a hole": 540.03, "LAK, whole hole": 539.11}, {"member": "cell 5, site 123, O 145 (InGaZn)", "r²SCAN, whole hole": 539.14, "r²SCAN, half a hole": 539.78, "LAK, whole hole": 539.05}, {"member": "cell 5, site 165, O 114 (InGa)", "note": "Its form lies over another that a wider search found at its site.", "r²SCAN, whole hole": 539.4, "r²SCAN, half a hole": 540.16, "LAK, whole hole": 539.37}, {"member": "cell 5, site 165, from a later search, O 140 (InGa)", "r²SCAN, whole hole": 538.93, "r²SCAN, half a hole": 539.71, "LAK, whole hole": 538.88}, {"member": "cell 5, site 78, O 136 (Ga2)", "r²SCAN, whole hole": 539.4, "r²SCAN, half a hole": 540.17, "LAK, whole hole": 539.34}, {"member": "cell 5, site 98, O 90 (InZn)", "r²SCAN, whole hole": 538.88, "r²SCAN, half a hole": 539.58, "LAK, whole hole": 538.88}, {"member": "cell 6, site 100, O 100 (InZn2)", "r²SCAN, whole hole": 539.16, "r²SCAN, half a hole": 539.88, "LAK, whole hole": 539.16}, {"member": "cell 6, site 122, O 112 (GaZn2)", "note": "Its form leaves a lasting rearrangement of the film.", "r²SCAN, whole hole": 539.85, "r²SCAN, half a hole": 540.5, "LAK, whole hole": 539.83}, {"member": "cell 6, site 134, O 99 (InGa)", "r²SCAN, whole hole": 539.49, "r²SCAN, half a hole": 540.2, "LAK, whole hole": 539.44}, {"member": "cell 6, site 142, O 87 (GaZn)", "note": "Its form leaves a lasting rearrangement of the film.", "r²SCAN, whole hole": 539.37, "r²SCAN, half a hole": 540.21, "LAK, whole hole": 539.36}, {"member": "cell 7, site 104, O 109 (InGaZn)", "r²SCAN, whole hole": 539.23, "r²SCAN, half a hole": 540.08, "LAK, whole hole": 539.19}, {"member": "cell 7, site 116, O 135 (In2)", "r²SCAN, whole hole": 539.34, "r²SCAN, half a hole": 539.96, "LAK, whole hole": 539.36}, {"member": "cell 7, site 155, O 94 (InGaZn)", "r²SCAN, whole hole": 539.44, "r²SCAN, half a hole": 540.13, "LAK, whole hole": 539.44}, {"member": "cell 7, site 80, O 86 (InGa)", "r²SCAN, whole hole": 539.72, "r²SCAN, half a hole": 540.47, "LAK, whole hole": 539.73}, {"member": "cell 8, site 108, O 104 (GaZn)", "note": "Its form leaves a lasting rearrangement of the film.", "r²SCAN, whole hole": 539.39, "r²SCAN, half a hole": 540.23, "LAK, whole hole": 539.38}, {"member": "cell 8, site 142, O 144 (GaZn)", "r²SCAN, whole hole": 539.78, "r²SCAN, half a hole": 540.6, "LAK, whole hole": 539.75}, {"member": "cell 8, site 146, O 130 (InZn2)", "r²SCAN, whole hole": 539.32, "r²SCAN, half a hole": 540.06, "LAK, whole hole": 539.27}, {"member": "cell 8, site 94, O 94 (Ga2)", "r²SCAN, whole hole": 539.82, "r²SCAN, half a hole": 540.64, "LAK, whole hole": 539.86}], "agreement": {"margin": 0.1, "all methods": {"on_each_member's_sign": {"agree": 35, "disagree": 0}, "on_each_pair's_order": {"agree": 402, "disagree": 2, "too_close_to_tell": 191}}, "r²SCAN, half a hole against r²SCAN, whole hole": {"on_each_member's_sign": {"agree": 35, "disagree": 0}, "on_each_pair's_order": {"agree": 414, "disagree": 1, "too_close_to_tell": 180}, "mean_difference": 0.745, "mean_absolute_difference_as_percent_of_the_mean_size": 0.1, "mean_absolute_difference_in_changes_between_members_as_percent_of_their_mean_size": 24.8}, "LAK, whole hole against r²SCAN, whole hole": {"on_each_member's_sign": {"agree": 35, "disagree": 0}, "on_each_pair's_order": {"agree": 437, "disagree": 0, "too_close_to_tell": 158}, "mean_difference": -0.0206, "mean_absolute_difference_as_percent_of_the_mean_size": 0.0, "mean_absolute_difference_in_changes_between_members_as_percent_of_their_mean_size": 12.0}}}, {"quantity": "the change from the perfect film in the edge of a hydroxyl's O at charge +1, in eV", "methods_and_checks": ["Plane-wave PAW DFT in VASP 6.6.1, with the potentials In_d, Ga_d_GW, Zn, O and H, at 450 eV, in a periodic amorphous cell of about 72 metal atoms, made self-consistent at the one k-point (¼, ¼, ¼). Each run begins with a rough one in PBEsol, which in a charged cell gives a BRMIX warning, as it starts from neutral atoms. Every run is a single point at a structure that r²SCAN relaxed in our DFT code, in a cell that a learned potential had quenched. A defect's structure is a minimum from a search about one site. It needn't be the lowest there, nor its charge the stable one. The cell has one defect for about 100 O, and a uniform background cancels any charge. Its O are matched to the perfect film's by the least movement, which also names any vacant site, and a distance from the defect is from the nearest of that site and its H. The O K edge is the absorption of X-rays by one O's 1s electron, in the dipole approximation, as the mean of three polarisations. The cell is made self-consistent, without spin, with a whole 1s electron or half of one taken from that O and from the cell, in the meta-GGA r²SCAN or LAK. With that density held, the empty levels are found at four special k-points. A line's energy is its level, plus the cost in total energy of the whole hole in the same functional, plus one constant for each method, which puts crystalline ZnO's highest peak at 537.6 eV, the median of seven published spectra, which span 1.1 eV. Lines are Gaussians, 1 eV wide at half height, and there are no vibrations or excitations of a second electron. Everything is for 528 to 548 eV. The edge is where the cross-section first reaches 0.25 Mb, the mean energy is weighted by it, and a peak is a maximum that stands out by 3% of the highest. An initial-state shift is the depth of r²SCAN's 1s level with no hole, less the mean in the perfect cell. For that, the levels of the half of the atoms that lie furthest from the defect are aligned with the perfect cell's. The O is the hydroxyl's, or at a vacancy the one within 4 Å whose level the vacancy changes most, up or down. It's compared with the O at the same site of the perfect film. A film's spectrum would be the mean over all its O. The initial-state shifts aren't corrected for the charged defect's periodic images or background. In, Ga and Zn count as bonded to O within 2.65, 2.35 and 2.5 Å, and to H within 2.45, 2.2 and 2.25, and H to O within 1.3. At three sites in r²SCAN with a whole hole, a 3×3×3 mesh in place of the four k-points changed the cross-section by 1% on average, and moved the edge and peaks by at most 0.1 eV, though a faint peak can come or go. No larger cell was tried, and no second code has repeated a spectrum. Six measured peaks of crystalline β-Ga₂O₃, In₂O₃ and Mg(OH)₂ were compared with our nearest ones. On the scale that we had fixed beforehand, from the highest peaks of ZnO and MgO, r²SCAN's with a whole hole were 1.0 eV off on average, or 30% of the peaks' spacing, which misses our bar of 15%. That matched different peaks of MgO, so after seeing the spectra we set the scale here on ZnO alone. On it the miss is 0.5 eV (15%) with a whole hole in either functional, which is no fresh test. Half a hole does as well on the oxides, but gives no separate first peak in the hydroxide. The heights weren't checked, and we found no measured spectrum of a film like these or of a defect."], "members": [{"member": "cell 1, site 112, O 74 (GaZn)", "r²SCAN, whole hole": 1.86, "r²SCAN, half a hole": 2.09, "LAK, whole hole": 1.96}, {"member": "cell 1, site 116, O 137 (InGa)", "r²SCAN, whole hole": 1.74, "r²SCAN, half a hole": 1.79, "LAK, whole hole": 1.83}, {"member": "cell 1, site 145, O 150 (InZn)", "r²SCAN, whole hole": 2.25, "r²SCAN, half a hole": 2.32, "LAK, whole hole": 2.36}, {"member": "cell 1, site 87, O 135 (InGaZn)", "note": "Its form lies over another that a wider search found at its site.", "r²SCAN, whole hole": 1.23, "r²SCAN, half a hole": 1.76, "LAK, whole hole": 1.25}, {"member": "cell 1, site 87, from a later search, O 97 (InZn)", "note": "Its form leaves a lasting rearrangement of the film.", "r²SCAN, whole hole": 1.88, "r²SCAN, half a hole": 2.29, "LAK, whole hole": 1.98}, {"member": "cell 2, site 112, O 105 (InGa)", "note": "Its form lies over another that a wider search found at its site.", "r²SCAN, whole hole": 2.23, "r²SCAN, half a hole": 2.5, "LAK, whole hole": 2.34}, {"member": "cell 2, site 142, O 89 (InZn2)", "r²SCAN, whole hole": 2.09, "r²SCAN, half a hole": 2.17, "LAK, whole hole": 2.21}, {"member": "cell 2, site 167, O 96 (GaZn2)", "r²SCAN, whole hole": 2.09, "r²SCAN, half a hole": 2.16, "LAK, whole hole": 2.17}, {"member": "cell 2, site 85, O 78 (InZn2)", "r²SCAN, whole hole": 1.53, "r²SCAN, half a hole": 2.03, "LAK, whole hole": 1.53}, {"member": "cell 3, site 119, O 113 (In2Ga)", "r²SCAN, whole hole": 1.61, "r²SCAN, half a hole": 1.62, "LAK, whole hole": 1.72}, {"member": "cell 3, site 142, O 125 (InGa2)", "r²SCAN, whole hole": 1.88, "r²SCAN, half a hole": 2.39, "LAK, whole hole": 1.55}, {"member": "cell 3, site 156, O 120 (GaZn2)", "r²SCAN, whole hole": 2.15, "r²SCAN, half a hole": 2.29, "LAK, whole hole": 2.28}, {"member": "cell 3, site 72, O 144 (In2Zn)", "r²SCAN, whole hole": 2.12, "r²SCAN, half a hole": 2.41, "LAK, whole hole": 2.16}, {"member": "cell 4, site 126, O 76 (Zn3)", "note": "Its form lies over another that a wider search found at its site.", "r²SCAN, whole hole": 1.48, "r²SCAN, half a hole": 1.68, "LAK, whole hole": 1.58}, {"member": "cell 4, site 126, from a later search, O 76 (Zn3)", "r²SCAN, whole hole": 1.55, "r²SCAN, half a hole": 1.62, "LAK, whole hole": 1.66}, {"member": "cell 4, site 130, O 100 (InZn2)", "r²SCAN, whole hole": 1.57, "r²SCAN, half a hole": 1.66, "LAK, whole hole": 1.72}, {"member": "cell 4, site 145, O 113 (Ga2)", "r²SCAN, whole hole": 1.92, "r²SCAN, half a hole": 2.0, "LAK, whole hole": 2.04}, {"member": "cell 4, site 157, O 99 (GaZn)", "r²SCAN, whole hole": 1.63, "r²SCAN, half a hole": 2.12, "LAK, whole hole": 1.44}, {"member": "cell 5, site 123, O 145 (InGaZn)", "r²SCAN, whole hole": 1.7, "r²SCAN, half a hole": 1.67, "LAK, whole hole": 1.77}, {"member": "cell 5, site 165, O 114 (InGa)", "note": "Its form lies over another that a wider search found at its site.", "r²SCAN, whole hole": 2.01, "r²SCAN, half a hole": 2.12, "LAK, whole hole": 2.08}, {"member": "cell 5, site 165, from a later search, O 140 (InGa)", "r²SCAN, whole hole": 1.35, "r²SCAN, half a hole": 1.65, "LAK, whole hole": 1.25}, {"member": "cell 5, site 78, O 136 (Ga2)", "r²SCAN, whole hole": 1.91, "r²SCAN, half a hole": 2.03, "LAK, whole hole": 2.03}, {"member": "cell 5, site 98, O 90 (InZn)", "r²SCAN, whole hole": 1.44, "r²SCAN, half a hole": 1.46, "LAK, whole hole": 1.59}, {"member": "cell 6, site 100, O 100 (InZn2)", "r²SCAN, whole hole": 2.23, "r²SCAN, half a hole": 2.42, "LAK, whole hole": 2.36}, {"member": "cell 6, site 122, O 112 (GaZn2)", "note": "Its form leaves a lasting rearrangement of the film.", "r²SCAN, whole hole": 1.56, "r²SCAN, half a hole": 1.73, "LAK, whole hole": 1.67}, {"member": "cell 6, site 134, O 99 (InGa)", "r²SCAN, whole hole": 2.31, "r²SCAN, half a hole": 2.46, "LAK, whole hole": 2.4}, {"member": "cell 6, site 142, O 87 (GaZn)", "note": "Its form leaves a lasting rearrangement of the film.", "r²SCAN, whole hole": 1.13, "r²SCAN, half a hole": 1.44, "LAK, whole hole": 1.23}, {"member": "cell 7, site 104, O 109 (InGaZn)", "r²SCAN, whole hole": 2.39, "r²SCAN, half a hole": 2.49, "LAK, whole hole": 2.47}, {"member": "cell 7, site 116, O 135 (In2)", "r²SCAN, whole hole": 2.35, "r²SCAN, half a hole": 2.36, "LAK, whole hole": 2.6}, {"member": "cell 7, site 155, O 94 (InGaZn)", "r²SCAN, whole hole": 1.28, "r²SCAN, half a hole": 1.5, "LAK, whole hole": 1.35}, {"member": "cell 7, site 80, O 86 (InGa)", "r²SCAN, whole hole": 1.78, "r²SCAN, half a hole": 1.8, "LAK, whole hole": 1.88}, {"member": "cell 8, site 108, O 104 (GaZn)", "note": "Its form leaves a lasting rearrangement of the film.", "r²SCAN, whole hole": 1.53, "r²SCAN, half a hole": 2.08, "LAK, whole hole": 1.5}, {"member": "cell 8, site 142, O 144 (GaZn)", "r²SCAN, whole hole": 2.09, "r²SCAN, half a hole": 2.24, "LAK, whole hole": 2.2}, {"member": "cell 8, site 146, O 130 (InZn2)", "r²SCAN, whole hole": 2.26, "r²SCAN, half a hole": 2.31, "LAK, whole hole": 2.26}, {"member": "cell 8, site 94, O 94 (Ga2)", "r²SCAN, whole hole": 1.79, "r²SCAN, half a hole": 1.78, "LAK, whole hole": 1.84}], "agreement": {"margin": 0.1, "all methods": {"on_each_member's_sign": {"agree": 35, "disagree": 0}, "on_each_pair's_order": {"agree": 392, "disagree": 53, "too_close_to_tell": 150}}, "r²SCAN, half a hole against r²SCAN, whole hole": {"on_each_member's_sign": {"agree": 35, "disagree": 0}, "on_each_pair's_order": {"agree": 411, "disagree": 24, "too_close_to_tell": 160}, "mean_difference": 0.186, "mean_absolute_difference_as_percent_of_the_mean_size": 10.3, "mean_absolute_difference_in_changes_between_members_as_percent_of_their_mean_size": 46.4}, "LAK, whole hole against r²SCAN, whole hole": {"on_each_member's_sign": {"agree": 35, "disagree": 0}, "on_each_pair's_order": {"agree": 479, "disagree": 8, "too_close_to_tell": 108}, "mean_difference": 0.0669, "mean_absolute_difference_as_percent_of_the_mean_size": 5.7, "mean_absolute_difference_in_changes_between_members_as_percent_of_their_mean_size": 23.3}}}, {"quantity": "the change from the perfect film in the mean energy of a hydroxyl's O at charge +1, in eV", "methods_and_checks": ["Plane-wave PAW DFT in VASP 6.6.1, with the potentials In_d, Ga_d_GW, Zn, O and H, at 450 eV, in a periodic amorphous cell of about 72 metal atoms, made self-consistent at the one k-point (¼, ¼, ¼). Each run begins with a rough one in PBEsol, which in a charged cell gives a BRMIX warning, as it starts from neutral atoms. Every run is a single point at a structure that r²SCAN relaxed in our DFT code, in a cell that a learned potential had quenched. A defect's structure is a minimum from a search about one site. It needn't be the lowest there, nor its charge the stable one. The cell has one defect for about 100 O, and a uniform background cancels any charge. Its O are matched to the perfect film's by the least movement, which also names any vacant site, and a distance from the defect is from the nearest of that site and its H. The O K edge is the absorption of X-rays by one O's 1s electron, in the dipole approximation, as the mean of three polarisations. The cell is made self-consistent, without spin, with a whole 1s electron or half of one taken from that O and from the cell, in the meta-GGA r²SCAN or LAK. With that density held, the empty levels are found at four special k-points. A line's energy is its level, plus the cost in total energy of the whole hole in the same functional, plus one constant for each method, which puts crystalline ZnO's highest peak at 537.6 eV, the median of seven published spectra, which span 1.1 eV. Lines are Gaussians, 1 eV wide at half height, and there are no vibrations or excitations of a second electron. Everything is for 528 to 548 eV. The edge is where the cross-section first reaches 0.25 Mb, the mean energy is weighted by it, and a peak is a maximum that stands out by 3% of the highest. An initial-state shift is the depth of r²SCAN's 1s level with no hole, less the mean in the perfect cell. For that, the levels of the half of the atoms that lie furthest from the defect are aligned with the perfect cell's. The O is the hydroxyl's, or at a vacancy the one within 4 Å whose level the vacancy changes most, up or down. It's compared with the O at the same site of the perfect film. A film's spectrum would be the mean over all its O. The initial-state shifts aren't corrected for the charged defect's periodic images or background. In, Ga and Zn count as bonded to O within 2.65, 2.35 and 2.5 Å, and to H within 2.45, 2.2 and 2.25, and H to O within 1.3. At three sites in r²SCAN with a whole hole, a 3×3×3 mesh in place of the four k-points changed the cross-section by 1% on average, and moved the edge and peaks by at most 0.1 eV, though a faint peak can come or go. No larger cell was tried, and no second code has repeated a spectrum. Six measured peaks of crystalline β-Ga₂O₃, In₂O₃ and Mg(OH)₂ were compared with our nearest ones. On the scale that we had fixed beforehand, from the highest peaks of ZnO and MgO, r²SCAN's with a whole hole were 1.0 eV off on average, or 30% of the peaks' spacing, which misses our bar of 15%. That matched different peaks of MgO, so after seeing the spectra we set the scale here on ZnO alone. On it the miss is 0.5 eV (15%) with a whole hole in either functional, which is no fresh test. Half a hole does as well on the oxides, but gives no separate first peak in the hydroxide. The heights weren't checked, and we found no measured spectrum of a film like these or of a defect."], "members": [{"member": "cell 1, site 112, O 74 (GaZn)", "r²SCAN, whole hole": 0.74, "r²SCAN, half a hole": 1.17, "LAK, whole hole": 0.76}, {"member": "cell 1, site 116, O 137 (InGa)", "r²SCAN, whole hole": 1.05, "r²SCAN, half a hole": 1.52, "LAK, whole hole": 1.09}, {"member": "cell 1, site 145, O 150 (InZn)", "r²SCAN, whole hole": 0.87, "r²SCAN, half a hole": 1.46, "LAK, whole hole": 0.89}, {"member": "cell 1, site 87, O 135 (InGaZn)", "note": "Its form lies over another that a wider search found at its site.", "r²SCAN, whole hole": 0.87, "r²SCAN, half a hole": 1.33, "LAK, whole hole": 0.9}, {"member": "cell 1, site 87, from a later search, O 97 (InZn)", "note": "Its form leaves a lasting rearrangement of the film.", "r²SCAN, whole hole": 0.66, "r²SCAN, half a hole": 1.25, "LAK, whole hole": 0.68}, {"member": "cell 2, site 112, O 105 (InGa)", "note": "Its form lies over another that a wider search found at its site.", "r²SCAN, whole hole": 1.21, "r²SCAN, half a hole": 1.73, "LAK, whole hole": 1.22}, {"member": "cell 2, site 142, O 89 (InZn2)", "r²SCAN, whole hole": 1.24, "r²SCAN, half a hole": 1.68, "LAK, whole hole": 1.31}, {"member": "cell 2, site 167, O 96 (GaZn2)", "r²SCAN, whole hole": 1.09, "r²SCAN, half a hole": 1.46, "LAK, whole hole": 1.14}, {"member": "cell 2, site 85, O 78 (InZn2)", "r²SCAN, whole hole": 0.82, "r²SCAN, half a hole": 1.34, "LAK, whole hole": 0.8}, {"member": "cell 3, site 119, O 113 (In2Ga)", "r²SCAN, whole hole": 0.73, "r²SCAN, half a hole": 1.1, "LAK, whole hole": 0.78}, {"member": "cell 3, site 142, O 125 (InGa2)", "r²SCAN, whole hole": 0.72, "r²SCAN, half a hole": 1.11, "LAK, whole hole": 0.67}, {"member": "cell 3, site 156, O 120 (GaZn2)", "r²SCAN, whole hole": 0.78, "r²SCAN, half a hole": 1.16, "LAK, whole hole": 0.82}, {"member": "cell 3, site 72, O 144 (In2Zn)", "r²SCAN, whole hole": 0.85, "r²SCAN, half a hole": 1.32, "LAK, whole hole": 0.88}, {"member": "cell 4, site 126, O 76 (Zn3)", "note": "Its form lies over another that a wider search found at its site.", "r²SCAN, whole hole": 0.82, "r²SCAN, half a hole": 1.16, "LAK, whole hole": 0.86}, {"member": "cell 4, site 126, from a later search, O 76 (Zn3)", "r²SCAN, whole hole": 0.96, "r²SCAN, half a hole": 1.38, "LAK, whole hole": 1.01}, {"member": "cell 4, site 130, O 100 (InZn2)", "r²SCAN, whole hole": 0.59, "r²SCAN, half a hole": 0.98, "LAK, whole hole": 0.6}, {"member": "cell 4, site 145, O 113 (Ga2)", "r²SCAN, whole hole": 0.96, "r²SCAN, half a hole": 1.38, "LAK, whole hole": 1.0}, {"member": "cell 4, site 157, O 99 (GaZn)", "r²SCAN, whole hole": 0.63, "r²SCAN, half a hole": 1.11, "LAK, whole hole": 0.62}, {"member": "cell 5, site 123, O 145 (InGaZn)", "r²SCAN, whole hole": 0.66, "r²SCAN, half a hole": 0.95, "LAK, whole hole": 0.65}, {"member": "cell 5, site 165, O 114 (InGa)", "note": "Its form lies over another that a wider search found at its site.", "r²SCAN, whole hole": 0.57, "r²SCAN, half a hole": 1.09, "LAK, whole hole": 0.58}, {"member": "cell 5, site 165, from a later search, O 140 (InGa)", "r²SCAN, whole hole": 0.67, "r²SCAN, half a hole": 1.05, "LAK, whole hole": 0.66}, {"member": "cell 5, site 78, O 136 (Ga2)", "r²SCAN, whole hole": 0.38, "r²SCAN, half a hole": 0.76, "LAK, whole hole": 0.38}, {"member": "cell 5, site 98, O 90 (InZn)", "r²SCAN, whole hole": 0.35, "r²SCAN, half a hole": 0.7, "LAK, whole hole": 0.37}, {"member": "cell 6, site 100, O 100 (InZn2)", "r²SCAN, whole hole": 0.95, "r²SCAN, half a hole": 1.43, "LAK, whole hole": 1.02}, {"member": "cell 6, site 122, O 112 (GaZn2)", "note": "Its form leaves a lasting rearrangement of the film.", "r²SCAN, whole hole": 1.31, "r²SCAN, half a hole": 1.65, "LAK, whole hole": 1.37}, {"member": "cell 6, site 134, O 99 (InGa)", "r²SCAN, whole hole": 1.22, "r²SCAN, half a hole": 1.61, "LAK, whole hole": 1.22}, {"member": "cell 6, site 142, O 87 (GaZn)", "note": "Its form leaves a lasting rearrangement of the film.", "r²SCAN, whole hole": 0.76, "r²SCAN, half a hole": 1.15, "LAK, whole hole": 0.79}, {"member": "cell 7, site 104, O 109 (InGaZn)", "r²SCAN, whole hole": 0.79, "r²SCAN, half a hole": 1.25, "LAK, whole hole": 0.81}, {"member": "cell 7, site 116, O 135 (In2)", "r²SCAN, whole hole": 1.4, "r²SCAN, half a hole": 1.96, "LAK, whole hole": 1.45}, {"member": "cell 7, site 155, O 94 (InGaZn)", "r²SCAN, whole hole": 0.59, "r²SCAN, half a hole": 0.96, "LAK, whole hole": 0.64}, {"member": "cell 7, site 80, O 86 (InGa)", "r²SCAN, whole hole": 1.13, "r²SCAN, half a hole": 1.57, "LAK, whole hole": 1.17}, {"member": "cell 8, site 108, O 104 (GaZn)", "note": "Its form leaves a lasting rearrangement of the film.", "r²SCAN, whole hole": 1.02, "r²SCAN, half a hole": 1.47, "LAK, whole hole": 1.02}, {"member": "cell 8, site 142, O 144 (GaZn)", "r²SCAN, whole hole": 1.06, "r²SCAN, half a hole": 1.53, "LAK, whole hole": 1.11}, {"member": "cell 8, site 146, O 130 (InZn2)", "r²SCAN, whole hole": 0.76, "r²SCAN, half a hole": 1.3, "LAK, whole hole": 0.8}, {"member": "cell 8, site 94, O 94 (Ga2)", "r²SCAN, whole hole": 1.01, "r²SCAN, half a hole": 1.42, "LAK, whole hole": 1.04}], "agreement": {"margin": 0.1, "all methods": {"on_each_member's_sign": {"agree": 35, "disagree": 0}, "on_each_pair's_order": {"agree": 413, "disagree": 0, "too_close_to_tell": 182}}, "r²SCAN, half a hole against r²SCAN, whole hole": {"on_each_member's_sign": {"agree": 35, "disagree": 0}, "on_each_pair's_order": {"agree": 420, "disagree": 0, "too_close_to_tell": 175}, "mean_difference": 0.436, "mean_absolute_difference_as_percent_of_the_mean_size": 50.5, "mean_absolute_difference_in_changes_between_members_as_percent_of_their_mean_size": 29.1}, "LAK, whole hole against r²SCAN, whole hole": {"on_each_member's_sign": {"agree": 35, "disagree": 0}, "on_each_pair's_order": {"agree": 450, "disagree": 0, "too_close_to_tell": 145}, "mean_difference": 0.0254, "mean_absolute_difference_as_percent_of_the_mean_size": 3.6, "mean_absolute_difference_in_changes_between_members_as_percent_of_their_mean_size": 10.5}}}]}